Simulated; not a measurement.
{"formula": "RbAuBr3", "space_group": "C2/m", "property": "electric field gradients and quadrupole couplings", "method": {"name": "r²SCAN+rVV10", "program": "dft", "known_error": "These runs use's own PAW data, which differ from the ground state's."}, "notes": ["The gradients are for atoms at rest. Vzz is the tensor's principal value of largest size. A coupling is the size of eQVzz/h, for the isotope's tabulated quadrupole moment Q (Stone, IAEA, INDC(NDS)-0833, 2021). A site's number counts its element's sites in the structure's order.", "Spin–orbit coupling is left out, which can move the gradients at and beside Au. In our tests it moved some heavy elements' by next to nothing, and Bi's in Bi₂Se₃ by over half."], "caution": "Some of these results are doubtful; see the notes after them.", "structure": {"cell": {"a": 12.751, "b": 7.342, "c": 8.022, "beta": 120.32}, "sites": [["Rb", "4i", 0.2656, 0, 0.7676], ["Au", "2a", 0, 0, 0], ["Au", "2d", 0, 0.5, 0.5], ["Br", "4i", 0.279, 0, 0.3467], ["Br", "8j", 0.0308, 0.2382, 0.8082]], "relaxed_in": "r²SCAN+rVV10", "starting_structure": "a measured one from the Crystallography Open Database"}, "values": {"sites": {"Rb": {"Vzz_1e21_V_per_m2": -0.92, "asymmetry": 0.98, "isotope": "87Rb", "quadrupole_coupling_size_MHz": 2.98, "highest_NQR_line_MHz": 1.71}, "Au1": {"Vzz_1e21_V_per_m2": 3.05, "asymmetry": 0.35, "Vzz_axis": "at 80° to its shortest bond (to Br)", "isotope": "197Au", "quadrupole_coupling_size_MHz": 40.3, "highest_NQR_line_MHz": 20.6}, "Au2": {"Vzz_1e21_V_per_m2": -31.4, "asymmetry": 0.1, "Vzz_axis": "towards a neighbouring Br", "isotope": "197Au", "quadrupole_coupling_size_MHz": 416, "highest_NQR_line_MHz": 208}, "Br1": {"Vzz_1e21_V_per_m2": 39.2, "asymmetry": 0.01, "isotope": "79Br", "quadrupole_coupling_size_MHz": 293, "highest_NQR_line_MHz": 146}, "Br2": {"Vzz_1e21_V_per_m2": 55.0, "asymmetry": 0.07, "isotope": "79Br", "quadrupole_coupling_size_MHz": 411, "highest_NQR_line_MHz": 206}}}, "ground_state": {"method": "r²SCAN+rVV10", "program": "dft", "energy_above_hull_meV_per_atom": 0, "magnetic_order": "none"}, "notes_on_the_results": {"notes": ["By Löwdin's projections in the DFT code, Au1's d orbitals hold 9.44 electrons, and dxy + dx²−y² − (dxz + dyz)/2 − dz² is −0.38, with z along the axis of Vzz; Au2's d orbitals hold 9.64 electrons, and dxy + dx²−y² − (dxz + dyz)/2 − dz² is +0.21, with z along the axis of Vzz. These counts move charge from anions to cations, so they compare only between sites with like neighbours, and to about 0.03 electron. A positive imbalance makes Vzz more positive, but uneven p orbitals, which aren't counted, often outweigh it.", "The gradient at Au1 and Au2 is less sure than the known error says. Those of linear gold(I) were 11 to 38% too small, and those of square-planar gold(III) up to 1.9 mm/s off, most of all where the measured one is near zero.", "Where the asymmetry is near 1, Vzz's sign and axis say little.", "The remaining notes are on the crystal's structure and ground state.", "In r²SCAN+rVV10, a gap as narrow as this crystal's is often half the real one, or less."]}, "run_times": {"this_property": ["r²SCAN+rVV10 single point with electric field gradients (10 atoms, 120 k-points): 24 s on 4 vCPUs (Intel Xeon).", "r²SCAN+rVV10 single point (10 atoms, 120 k-points): 11 s on 16 vCPUs (AMD EPYC).", "Together these used 4.5 vCPU-minutes."]}}